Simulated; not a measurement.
{"formula": "MgInAlTe4", "space_group": "I-4", "property": "point defect", "of": {"defect": "interstitial H"}, "method": {"name": "r²SCAN+rVV10 supercell at one k-point, searched from several starting structures in PBEsol, corrected for its size, and set against HSE06's band edges", "program": "VASP 6.6.1, with our DFT code for the band edges and the permittivity, and pydefect 0.10.1 for the correction", "known_error": "Hydrogen's levels were 0.07 eV from measured ones on average in eight semiconductors; formation energies were 0.5 eV off for Schottky and Frenkel pairs, nearly all in halides, and a like calculation of neutral oxygen vacancies was 0.8 eV off."}, "notes": ["Charges from +1 to −1 were calculated, in a supercell of 56 atoms whose images lie 12.4 Å apart. There, at one mean-value k-point, away from Γ, VASP relaxed ten defect structures with PBEsol, and then, with r²SCAN+rVV10, the best at each charge that the defect held. A relaxation stops, often at its first step in the second functional, once it is predicted to gain under 4 meV more in the first or 8 meV in the second, and that gain is counted. One that runs out of steps may have up to 50 meV left. The size correction (after Kumagai and Oba) uses a static permittivity of 9.2 to 10.1 by axis.", "H₂ is taken as no richer than at 1000 K and 1 bar, and all else is at 0 K.", "Only its likeliest places were calculated, so a lower one may have been missed. Only the nearest neighbours are listed, so longer bonds may be left out.", "The remaining notes are on the crystal's structure and ground state.", "The gap in r²SCAN+rVV10 is typically 20 to 30% too narrow, by our tests.", "With spin–orbit coupling a gap in r²SCAN+rVV10 is usually too narrow, so it needn't be nearer the real one than the gap without."], "caution": "Some of these results are doubtful; see the notes after them.", "structure": {"cell": {"a": 6.198, "c": 12.212}, "sites": [["Mg", "2a", 0, 0, 0], ["In", "2c", 0, 0.5, 0.25], ["Al", "2b", 0, 0, 0.5], ["Te", "8g", 0.2144, 0.2608, 0.6303]], "relaxed_in": "r²SCAN+rVV10", "starting_structure": "a calculated one, made by putting other elements into a structure from the Materials Project or the Crystallography Open Database and relaxing it with the learned potential PET-OMat"}, "values": {"host_band_gap_eV": 2.18, "stable_charges": [1, -1], "transition_levels": [{"charges": "+1/-1", "above_valence_band_eV": 1.16, "below_conduction_band_eV": 1.02}], "formation_energy_with_fermi_level_at_valence_band_top_eV": {"+1": 0.62, "-1": 2.94}, "formation_energy_with_fermi_level_in_mid_gap_eV": 1.71, "growth_for_these_energies": {"favours_the_defect": "most", "chemical_potentials_from_elements_at_0_K_eV": {"H": -0.71}, "in_equilibrium_with": ["H₂ gas at 1000 K and 1 bar"]}}, "ground_state": {"method": "r²SCAN+rVV10", "program": "our DFT code", "energy_above_hull_meV_per_atom": 0, "magnetic_order": "none"}, "notes_on_the_results": {"notes": ["Aligned by the mean electrostatic potential, HSE06's valence-band top lies 0.25 eV below r²SCAN+rVV10's, and its conduction-band bottom 0.18 eV above r²SCAN+rVV10's, whose gap is 1.75 eV with the supercell's settings. These values leave out spin–orbit coupling, which narrows the ground state's gap by 0.24 eV. Unless it is said below, a deep level stays put while those edges move, so its depth changes by that edge's shift.", "The level (+1/−1) takes more than one electron at once (negative U), and there the charge 0 lies 0.82 eV higher with its electron self-trapped (and its self-interaction taken out).", "At a charge of +1, it has 1 Te at 1.70 Å. At a charge of −1, it has 1 Al at 1.68 Å and 1 Mg at 2.01 Å, and one Al atom has moved 0.8 Å towards it.", "These further numbers aren't settled. The distortion that traps the electron costs 0.33 eV, so that its light would peak at 1.65 eV.", "With the Fermi level at the valence-band top, the formation energy is 2.60 eV at a charge of 0. By these runs that charge is never stable."]}, "run_times": {"this_property": ["Our DFT code, r²SCAN single point, 2 runs (7 atoms): 9 s (36 k-points) and 17 s (200 k-points) on 4 vCPUs (AMD EPYC).", "Our DFT code, r²SCAN single point with band energies, 2 runs (7 atoms, 36 k-points): 12 s (bands at 27 k-points) and 20 s (bands at 62 k-points) on 4 vCPUs (AMD EPYC).", "Our DFT code, HSE06 single point with band energies (7 atoms, 4×4×4 k-mesh, bands at 2 k-points): 43 s on 16 vCPUs (AMD EPYC).", "Our DFT code, r²SCAN single point with band energies (7 atoms, 75 k-points, bands at 4 k-points): 11 s on 4 vCPUs (Intel Xeon 6975P-C).", "Our DFT code, r²SCAN DFPT Γ-point phonons, permittivity and Born charges with their ground state (7 atoms, 75 k-points, 7×7×7 k-mesh for the density and further k-points of its own for the field's response): 2.9 min on 4 vCPUs (AMD EPYC).", "pydefect, finite-size charge corrections, 13 runs: 2 to 3 s each on 4 vCPUs, summing to 35 s.", "Its runs, timed or not, include those on the perfect crystal, and any on an element, but not those behind its hull of competing phases."]}}